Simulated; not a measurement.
{"formula": "Mg2Ni3Zn", "space_group": "P6_3/mmc", "property": "relaxed structure and formation energy", "method": {"name": "r²SCAN", "program": "dft", "known_error": "On alloys and other crystals with few anions or none in our tests, it missed measured formation enthalpies by 0.05 eV per atom and volumes by 1.5% on average. Its competing phases and elements may have used any of our builds. Put on one zero, their energies agreed within 0.13 meV per atom in nine of ten, but about one magnetic run in fifty ended in another state."}, "notes": ["A learned potential took the relaxation's first steps, and DFT finished it. No distortion of lower symmetry was looked for, except any that an order of spins or orbitals brings, so the crystal may be unstable against one.", "The hull is built from a list of measured and predicted phases of these elements, in the same method. Most of those were relaxed by a learned potential and then loosely by DFT, which in a few left the potential's cell as it was.", "In our tests the cohesive energies of 22 transition metals missed by 0.4 eV per atom on average, and a compound carries its elements' errors in proportion.", "The states at the Fermi level are averaged over about 0.1 eV.", "The formation energy is relative to hcp Mg, ferromagnetic fcc Ni and hcp Zn.", "Our list of phases has no other structure of this formula, so none was compared."], "values": {"formation_energy_eV_per_atom": -0.211, "energy_above_hull_meV_per_atom": 1, "cohesive_energy_eV_per_atom": 3.35, "band_gap_eV": 0.0, "states_at_fermi_level_per_eV_per_atom": 0.69, "unenhanced_sommerfeld_coefficient_mJ_per_K2_per_mol_of_atoms": 1.62, "density_g_per_cm3": 5.99, "volume_Å3_per_atom": 13.41, "magnetic_order": "none", "dimensions_of_bonding": 3, "is_polar": false, "nearest_neighbours_Å": {"Ni–Ni": 2.38, "Ni–Zn": 2.41, "Mg–Ni": 2.78}, "neighbours": {"Mg": "9 Ni (3 at 2.78 and 6 at 2.84 Å), 4 Mg (1 at 2.83 and 3 at 3.01 Å) and 3 Zn at 2.89 Å", "Ni": "4 Ni (2 at 2.38 and 2 at 2.54 Å), 2 Zn at 2.41 Å and 6 Mg (2 at 2.78 and 4 at 2.84 Å) [icosahedron]", "Zn": "6 Ni at 2.41 Å and 6 Mg at 2.89 Å [icosahedron]"}, "shortest_distances_of_other_pairs_Å": {"Zn–Zn": 3.84}, "lowest_mixture_of_other_formulas": [{"formula": "MgNi2", "space_group": "P6_3/mmc", "share_of_atoms": 0.5, "formation_energy_eV_per_atom": -0.167, "structure_is_from": "the Materials Project"}, {"formula": "MgNiZn", "space_group": "Imma", "share_of_atoms": 0.5, "formation_energy_eV_per_atom": -0.257, "structure_is_by_analogy": true}], "energy_above_that_mixture_meV_per_atom": 1}, "structure": {"cell": {"a": 4.921, "c": 7.671}, "sites": [["Mg", "4f", "1/3", "2/3", 0.0655], ["Ni", "6h", 0.828, 0.656, 0.25], ["Zn", "2a", 0, 0, 0]], "relaxed_in": "r²SCAN", "before_relaxation": {"source": "a calculated one from the Open Quantum Materials Database", "space_group": "P6_3/mmc", "cell": {"a": 4.974, "c": 7.721}, "sites": [["Mg", "4f", "1/3", "2/3", 0.0656], ["Ni", "6h", 0.8275, 0.655, 0.25], ["Zn", "2a", 0, 0, 0]]}}, "notes_on_the_results": {"notes": ["The relaxed crystal is itself among the listed phases, one from OQMD.", "No lower state came from starting with parallel or opposed spins."]}, "run_times": {"relaxation_and_ground_state": ["The learned potential PET-OMat, first guess at the structure, which DFT may not use (12 atoms): 9 s on 4 vCPUs (AMD EPYC).", "r²SCAN single point, 12 runs: from 6 s (12 atoms, 240 k-points, light settings) to 85 s (24 atoms, 120 k-points, spin-polarised, light settings) on 4 vCPUs, summing to 4.5 min.", "r²SCAN relaxation, 2 runs (12 atoms): 15 s (700 k-points, 4 steps) and 29 s (320 k-points, 5 steps) on 4 vCPUs.", "r²SCAN single point with band energies (12 atoms, 320 k-points, bands at 138 k-points): 31 s on 4 vCPUs (Intel Xeon Platinum 8223CL).", "Together these used 24 vCPU-minutes."]}}